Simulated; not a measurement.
{"formula": "Ti2GeSi3", "space_group": "Pmmn", "property": "vacancy", "of": {"defect": "Ti vacancy", "site": ["Ti", "2a", 0.25, 0.25, 0.1443], "charge": 0}, "method": {"name": "r²SCAN supercell, relaxed in a fixed cell", "program": "dft", "known_error": "In 25 pure metals the vacancy's energy was 0.3 eV from the measured one on average and up to 1.1 eV off; no alloy or metallic compound was checked, and of magnetic compounds only two oxides, whose O vacancies were 0.3 and 0.9 eV too high."}, "notes": ["It is in a supercell of 96 atoms that repeats every 10.1 Å.", "In the compound the chemical potential of Ti is at most its element's, and wherever it is lower, the vacancy costs less by as much.", "An element's sites are numbered in the order in which the structure lists them."], "structure": {"origin_choice": 2, "cell": {"a": 3.553, "b": 3.582, "c": 13.816}, "sites": [["Ti", "2a", 0.25, 0.25, 0.1443], ["Ti", "2b", 0.25, 0.75, 0.3567], ["Ge", "2a", 0.25, 0.25, 0.8074], ["Si", "2a", 0.25, 0.25, 0.4999], ["Si", "2b", 0.25, 0.75, 0], ["Si", "2b", 0.25, 0.75, 0.6856]], "relaxed_in": "r²SCAN", "starting_structure": "an ordered model of a disordered alloy, made by putting other elements into a structure from the Materials Project or the Crystallography Open Database and relaxing it with the learned potential PET-OMat"}, "values": {"formation_energy_with_its_atom_put_in_its_element_eV": 2.68, "the_same_with_no_atom_moved_eV": 3.14, "element_as": "ω-Ti (space group P6/mmm, lower in r²SCAN than its usual form)", "change_of_net_moment_muB": 0.0}, "ground_state": {"method": "r²SCAN", "program": "dft", "energy_above_hull_meV_per_atom": 38, "magnetic_order": "none"}, "notes_on_the_results": {"notes": ["Of the sites that DFT relaxed, the cheapest is Ti1.", "Relaxing moves the nearest atoms: 4 Ge by 0.16 Å inwards on average; 6 Si by 0.06 Å inwards on average.", "A learned potential (PET-OMat) gave DFT its first guesses, and found no other low minimum by pushing the atoms around this vacancy. Also relaxed: Ti2, 0.04 eV higher (its largest move is Si's 0.17 Å)."]}, "run_times": {"this_property": ["The learned potential PET-OMat, relaxations of a supercell with a vacancy (95 atoms, 2 defect positions): 56 s on 16 vCPUs (AMD EPYC).", "r²SCAN relaxation in a fixed cell, 3 runs (16 k-points): from 71 s (95 atoms, 5 steps) to 2.6 min (96 atoms, 5 steps) on 16 vCPUs, summing to 5.3 min.", "r²SCAN single point, 9 runs: from 12 s (12 atoms, 864 k-points) to 3.2 min (95 atoms, 108 k-points) on 16 vCPUs (AMD EPYC), summing to 14 min.", "r²SCAN single point (12 atoms, 128 k-points): 12 s on 4 vCPUs (AMD EPYC).", "Together these used 5.3 vCPU-hours.", "Its runs, timed or not, include those on the perfect crystal, but not any shared ones behind its element's energy."]}}